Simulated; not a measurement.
{"formula": "IrSbP", "space_group": "P2_1/c", "property": "point defect", "of": {"defect": "Se on P's site"}, "method": {"name": "r²SCAN supercell at one k-point, searched from several starting structures in PBEsol, corrected for its size, and set against HSE06's band edges", "program": "VASP 6.6.1, with our DFT code for the band edges and the permittivity, and pydefect 0.10.1 for the correction"}, "notes": ["Charges from +1 to −1 were calculated, in a supercell of 72 atoms whose images lie 11.7 Å apart. There, at one mean-value k-point, away from Γ, VASP relaxed eleven defect structures with PBEsol, and then, with r²SCAN, the best at each charge that the defect held. A relaxation stops, often at its first step in the second functional, once it is predicted to gain under 4 meV more in the first or 8 meV in the second, and that gain is counted. One that runs out of steps may have up to 50 meV left. The size correction (after Kumagai and Oba) uses a static permittivity of 24 to 25 by axis.", "Only the nearest neighbours are listed, so longer bonds may be left out."], "caution": "The crystal's structure or ground state is in some doubt; see the notes after the results.", "structure": {"cell": {"a": 6.246, "b": 6.19, "c": 6.265, "beta": 112.44}, "sites": [["Ir", "4e", 0.2058, 0.0168, 0.2018], ["Sb", "4e", 0.3434, 0.623, 0.1372], ["P", "4e", 0.1487, 0.136, 0.8254]], "relaxed_in": "r²SCAN", "starting_structure": "a calculated one from the Alexandria database"}, "values": {"host_band_gap_eV": 1.46, "stable_charges": [1, -1], "further_charges_may_be_stable": true, "transition_levels": [{"charges": "+1/-1", "above_valence_band_eV": 0.99, "below_conduction_band_eV": 0.46}], "formation_energy_with_fermi_level_at_valence_band_top_eV": {"+1": -0.02, "0": 0.99, "-1": 1.97}, "formation_energy_with_fermi_level_in_mid_gap_eV": 0.71, "growth_for_these_energies": {"favours_the_defect": "most", "chemical_potentials_from_elements_at_0_K_eV": {"Se": -0.66, "P": -0.93}, "in_equilibrium_with": ["solid IrSb₂ from the Materials Project", "solid IrPSe from our own calculations"]}, "capture_of_a_carrier": {"charge_before": -1, "captures": "hole", "zero_phonon_line_eV": 0.98, "relaxation_energy_eV": 0.32, "mean_phonon_energy_meV": 22, "huang_rhys_factor": 14.4, "classical_barrier_to_nonradiative_capture_eV": 0.34, "emission_peak_if_radiative_eV": 0.66, "emission_width_at_300_K_eV": 0.31}}, "ground_state": {"method": "r²SCAN", "program": "our DFT code", "energy_above_hull_meV_per_atom": 0, "magnetic_order": "none"}, "notes_on_the_results": {"notes": ["Aligned by the mean electrostatic potential, HSE06's valence-band top lies 0.22 eV below r²SCAN's, and its conduction-band bottom 0.14 eV above r²SCAN's, whose gap is 1.10 eV with the supercell's settings. These values leave out spin–orbit coupling, which narrows the ground state's gap by 0.05 eV. Unless it is said below, a deep level stays put while those edges move, so its depth changes by that edge's shift.", "The level (+1/−1) takes more than one electron at once, but there the charge 0 lies 0.02 eV higher, so near that a negative U isn't shown.", "At a charge of +1, it has 3 Ir at 2.44 Å and 1 Sb at 2.65 Å, where P had 3 Ir at 2.36 Å and 1 Sb at 2.56 Å. At a charge of −1, it has 3 Ir at 2.51 Å and 1 Sb at 2.64 Å, where P had 3 Ir at 2.36 Å and 1 Sb at 2.56 Å.", "At a charge of −1 the defect can capture a hole from the valence-band top, which frees 0.98 eV. The atoms then move, by 3.9 amu^½ Å in mass-weighted distance, and give 0.32 eV to phonons, so the emission peaks at 0.66 eV. Of that relaxation, 0.03 eV is the correction for the cell's size, mostly for the ions' polarisation beyond it. The motion and its forces are only those within the cell. By the forces that set off that motion, the phonons' mean energy is 22 meV, and so the Huang–Rhys factor is 14. That makes the band 0.20 eV wide at half its height in the cold, and 0.31 eV at 300 K. The two states' parabolas cross 0.34 eV up, which is the classical barrier to capture without light. Any error in HSE06's gap passes into these energies. This capture is at the level (0/−1), 0.98 eV above the valence-band top and 0.48 eV below the conduction-band bottom. That isn't among the levels above, since the state at a charge of 0 misses being stable by 0.02 eV where it comes nearest. In that state, with one unpaired electron and 53% of the atoms' spin on two Ir and one Se, it has 3 Ir at 2.48 Å and 1 Sb at 2.63 Å, where P had 3 Ir at 2.36 Å and 1 Sb at 2.56 Å. Stiff modes rule the phonons' mean energy, so the Huang–Rhys factor is a lower bound. In our tests in GaN, this method's emission peaks were 0.15 to 0.9 eV too low.", "With the Fermi level less than 0.02 eV above the valence-band top its energy is below zero, so it would form until it had pushed the Fermi level back.", "The remaining notes are on the crystal's structure and ground state.", "Without spin–orbit coupling, a narrow gap in r²SCAN of a compound of Sb, Te, Hg or Tl can be too wide as well as too narrow."], "on_the_method": {"known_error": "Twenty donors' levels were 0.15 eV from measured ones on average, but the seven deeper than 0.1 eV were 0.4 off and the worst 1.4; formation energies were 0.5 eV off for Schottky and Frenkel pairs, nearly all in halides, and a like calculation of neutral oxygen vacancies was 0.8 eV off."}}, "run_times": {"this_property": ["Our DFT code, r²SCAN single point (12 atoms, 48 k-points): 11 s on 4 vCPUs (Intel Xeon).", "Our DFT code, HSE06 single point with band energies (12 atoms, 72 k-points, bands at 7 k-points): 3.3 min on 16 vCPUs (AMD EPYC).", "Our DFT code, r²SCAN single point with band energies (12 atoms, 96 k-points, bands at 4 k-points): 18 s on 4 vCPUs (AMD EPYC).", "Our DFT code, r²SCAN DFPT Γ-point phonons, permittivity and Born charges with their ground state (12 atoms, 5×5×5 k-mesh, further k-points of its own for the field's response): 1.9 min on 16 vCPUs (AMD EPYC).", "pydefect, finite-size charge corrections, 11 runs: 2 to 3 s each on 4 vCPUs (AMD EPYC), summing to 24 s.", "Its runs, timed or not, include those on the perfect crystal, and any on an element, but not those behind its hull of competing phases."]}}